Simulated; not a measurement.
{"formula": "NdDyCr2O8", "space_group": "F222", "property": "refractive index and optical absorption", "method": {"name": "r²SCAN+U by independent particles, moved to HSE06's gap, without excitons, local fields, phonons or spin–orbit coupling", "program": "our DFT code", "known_error": "We have no test on magnets or with 4f electrons held in the core, and in our tests on 54 other crystals with direct gaps over 1.2 eV, it missed the refractive index measured below the gap by 3% on average."}, "notes": ["HSE06 can hold up moments and open a false gap in a compound that is really a metal, as many with one d electron or a mixed valence are.", "The onsets share the error of HSE06's gap. In our tests on 44 magnetic insulators of 3d metals, HSE06 missed the measured gap, mostly an edge of absorption, by 0.7 eV on average, and was usually too wide.", "Coordinates of k are in the reciprocal axes of the conventional cell.", "The remaining notes are on the crystal's structure and ground state.", "Nd and Dy are calculated as trivalent, with their 4f electrons held in the core, so those moments and levels are left out. Their PAW files are pslibrary's, regenerated with an added f projector that was set by agreement with VASP.", "r²SCAN+U can choose the wrong magnetic order, or give one to a crystal that really has none.", "With a U, an order of the d orbitals can distort a crystal far more than it really does."], "values": {"refractive_index_at_long_wavelengths": 2.14, "electronic_permittivity": 4.57, "refractive_index_at_589_nm": 2.47, "refractive_index_at_589_nm_by_polarisation": {"along a": 2.6, "along b": 2.39, "along c": 2.42}, "birefringence_at_long_wavelengths": 0.184, "birefringence_at_589_nm": 0.211, "abbe_number": null, "onset_of_direct_absorption_at_1_per_μm_eV": 2.29, "onset_above_band_gap_eV": 0.24, "onset_of_direct_absorption_at_10_per_μm_eV": 2.4, "direct_absorption_at_589_nm_per_μm": 0, "efficiency_of_an_ideal_solar_cell_0.5_μm_thick_by_direct_absorption_percent": 10.2}, "structure": {"cell": {"a": 6.312, "b": 10.17, "c": 10.271}, "sites": [["Nd", "4a", 0, 0, 0], ["Dy", "4d", 0.25, 0.25, 0.75], ["Cr", "4b", 0, 0, 0.5], ["Cr", "4c", 0.25, 0.25, 0.25], ["O", "16k", 0.0744, 0.1583, 0.1649], ["O", "16k", 0.1673, 0.0905, 0.5938]], "relaxed_in": "r²SCAN+U (U = 1 eV on Cr)", "starting_structure": "a calculated one from the Alexandria database"}, "ground_state": {"method": "r²SCAN+U", "program": "our DFT code", "energy_above_hull_meV_per_atom": 8, "magnetic_order_without_4f_moments": "ferromagnetic"}, "notes_on_the_results": {"notes": ["Every transition is moved up by 1.71 eV, which makes the least direct gap 2.29 eV, as in HSE06. The band gap in HSE06 is 2.05 eV, and without phonons nothing is absorbed between the two.", "The transition across r²SCAN+U's least direct gap, at a point near k = (0, 0.78, 0), is weak: its Kane energy 2|p|²/m is 0.02 eV, as a mean over polarisations (0.00 along a, 0.07 along b and 0.00 along c). No transition at that point up to 3.0 eV higher has a mean Kane energy of 1 eV.", "The polarisations' onsets lie close together: their spread, from where one reaches 1 per μm to where all do, is 0.01 eV.", "Up to 9 eV, the mean ε₂, smoothed by 0.1 eV, has 5 peaks, of which the lowest in energy and the most prominent are 6.2 at 2.5 eV, 2.7 at 4.7 eV, 3.1 at 5.7 eV and 5.7 at 7.5 eV.", "The mean index doesn't rise from 656 nm to 486, where it is 2.33 and 1.26, so it has no Abbe number.", "Sunlight (AM1.5G) offers 13.4 mA/cm² above the band gap of 2.05 eV, of which a film 500 nm thick on a mirror, with no reflection at its front, absorbs 6.4 by direct transitions. With only the radiative loss of a perfect absorber with that gap, a film's efficiency would be 10.2%. That is as uncertain as the absorption near the edge.", "The shift exceeds the gap that it corrects, so the strength of the absorption near the edge is uncertain. Where that absorption is strong, the index is uncertain too, even at long wavelengths. In a magnet one shift for all transitions is crude, and those within an ion's own shell, which colour many such crystals, are missing. The 4f electrons of Nd and Dy are held in the core, so every transition from or to them is missing, and the real crystal can absorb light below these onsets.", "The remaining notes are on the crystal's structure and ground state.", "The crystal's structure is within 0.1 Å of space group I-4m2.", "The crystal's relaxation began in space group I-4m2 with 12 atoms in the primitive cell, and didn't keep that symmetry.", "In our tests on oxides of tetravalent or pentavalent Cr, so narrow a gap in r²SCAN with a U was typically a quarter of HSE06's. So it may be several times too narrow, though the only one that we could set against measurement was too wide."]}, "run_times": {"this_property": ["Our DFT code, HSE06 single point with band energies (12 atoms, 45 k-points, bands at 9 k-points, spin-polarised): 7.6 min on 16 vCPUs (Intel Xeon).", "Our DFT code, r²SCAN+U single point with independent-particle optics (12 atoms, 256 k-points, 107 bands, k·p interpolation between the k-points, spin-polarised): 83 s on 4 vCPUs (AMD EPYC).", "Our DFT code, r²SCAN+U single point with independent-particle optics (12 atoms, 256 k-points, 1 k-point for the optics, 36 empty bands, spin-polarised): 46 s on 16 vCPUs (Intel Xeon).", "Together these used 2.3 vCPU-hours."]}}